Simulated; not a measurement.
{"formula": "Pt2AuZn", "space_group": "R-3m", "property": "Mössbauer parameters", "of": {"nucleus": "197Au"}, "method": {"name": "r²SCAN", "program": "dft", "known_error": "Those of linear gold(I) were 11 to 38% too small, and those of square-planar gold(III) up to 1.9 mm/s off, most of all where the measured one is near zero."}, "notes": ["Spin–orbit coupling is left out, which can move the gradients at and beside Pt and Au. In our tests it moved some heavy elements' by next to nothing, and Bi's in Bi₂Se₃ by over half."], "structure": {"cell": {"a": 2.822, "c": 26.812}, "sites": [["Pt", "6c", 0, 0, 0.2422], ["Au", "3a", 0, 0, 0], ["Zn", "3b", 0, 0, 0.5]], "relaxed_in": "r²SCAN", "starting_structure": "a calculated one from the Alexandria database"}, "values": {"sites": {"Au": {"isomer_shift_mm_per_s": null, "quadrupole_splitting_mm_per_s": -0.09, "Vzz_1e21_V_per_m2": -0.89, "asymmetry": 0, "Vzz_axis": "along c"}}}, "ground_state": {"method": "r²SCAN", "program": "dft", "energy_above_hull_meV_per_atom": 61, "magnetic_order": "none"}, "notes_on_the_results": {"notes": ["The parameters are for atoms at rest. Velocities are for the γ ray of 77.3 keV. The splitting has the sign of eQVzz, for the ground level's tabulated quadrupole moment Q of +547 mb (Stone, IAEA, INDC(NDS)-0833, 2021).", "At Au the isomer shift comes out as −0.44 mm/s.", "At Au, a coarser mesh of k-points changes the quadrupole splitting by 0.02 mm/s.", "By Löwdin's projections in the DFT code, Au's d orbitals hold 9.75 electrons, and dxy + dx²−y² − (dxz + dyz)/2 − dz² is −0.01, with z along the axis of Vzz. These counts move charge from anions to cations, so they compare only between sites with like neighbours, and to about 0.03 electron. A positive imbalance makes Vzz more positive, but uneven p orbitals, which aren't counted, often outweigh it.", "The isomer shift is against a source in Pt, from the density at the nucleus by a straight line that is fitted to the measured shifts of 12 sites. It misses those by nearly a fifth of their range, so the shift isn't given as a value."]}, "run_times": {"this_property": ["r²SCAN single point with electric field gradients (4 atoms, 16,000 k-points): 75 s on 4 vCPUs (Intel Xeon).", "r²SCAN single point with electric field gradients on a coarser k-mesh as a check (4 atoms, 6,912 k-points): 1.7 min on 4 vCPUs (Intel Xeon).", "r²SCAN single point (4 atoms, 3,456 k-points): 22 s on 4 vCPUs (AMD EPYC).", "Together these used 13 vCPU-minutes."]}}